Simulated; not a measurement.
{"property": "adsorption energy", "adsorbate": "SiH3(NMe2)", "adsorbate_name": "(dimethylamino)silane", "adsorbate_formula": "C2H9NSi", "surface": "bare TiN(100)", "series": ["Adsorption of the dimethylaminosilanes on bare TiN(100), changing the number of amino groups", "Adsorption of the monoaminosilanes on bare TiN(100), changing the amino group", "Adsorption of SiH3(NMe2) on the bare (100) faces of cubic nitrides and carbides, changing the compound", "Adsorption of SiH3(NMe2) on the metals, nitrides and oxides that meet in selective deposition, changing the surface"], "definition": "The energy of the slab with one adsorbate, less those of the relaxed clean slab and the free adsorbate, so that a negative one means binding. It has no zero-point, thermal or spin–orbit term.", "method": "Plane-wave PAW DFT, with a dipole correction and Gaussian smearing of 0.2 eV, extrapolated to none. r²SCAN+rVV10 relaxed the slabs at a cutoff of 570 eV with a shifted 2×2 mesh, and their energies are single points with a Γ-centred 3×3 mesh. rev-vdW-DF2 and vdW-DF2 each relaxed the lowest structure and its references again, with no search of its own (so a looser form may be lower in it) and with the slab scaled to its own lattice, at 510 eV (570 for vdW-DF2). The free adsorbate is in a box, at Γ with 0.01 eV of smearing, relaxed from a conformer that the learned potential OrbMol chose. The DFT code's cutoffs are the middle of a smooth edge, and its single points have its search for lower electronic states. The slab's runs have no spin.", "slab": "The slab was cut from the bulk crystal, with 4 atomic layers. The lowest 2 are held at the bulk's places. Its cell has 52 Ti and 52 N, and one adsorbate on one side, which is 0.86 per nm².", "search": "The learned potential PET-MAD with D3 and another learned potential proposed poses from 240 starts and 48 further moves. DFT took a few steps in 10 trials, and went on to relax 2. The search was for the whole molecule, and didn't look for its reactions, whose products may lie much lower. Starts were put in contact, so a barrier may lie between the gas and a structure here.", "known_errors": "Against 5 measured energies of small molecules on RuO₂, IrO₂ and TiN, r²SCAN+rVV10 failed our check. It missed them by 0.47 eV on average (41% of their mean), mostly binding too strongly. The other methods' errors in the energies were 31% in rev-vdW-DF2, 17% in vdW-DF2 and 36% in RPBE. None of those adsorbates had Si. Against the RPA on its own structures, on Cu, Ru, Mo and TiN, r²SCAN+rVV10 bound molecules more strongly by 0.42 eV on average (44%, in 38 cases), and atoms and radicals by 0.45 eV (12%, in 17). rev-vdW-DF2 did so by 21% and 13%. In 70 random cases, two searches that were at least as thorough as this one differed by over 0.05 eV in five (by up to 1.2 eV, or about 50%), and in a sixth only one of them found a minimum with the molecule whole. So a lower structure is missed in a few per cent or more. In 25 cases, 1.3 to 2 times the area moved the energy by 0.02 eV on average (1%), and 0.19 at most. On ten metallic faces two more held layers moved CO's and O's energies by 0.06 eV on average (2%), and by 0.13 at most. ", "adsorption_energy_eV": {"r²SCAN+rVV10": -1.83, "rev-vdW-DF2": -1.51, "vdW-DF2": -0.89}, "agreement": "The 3 functionals agree on the sign. They span 0.94 eV, or 51% of r²SCAN+rVV10's value.", "log10_of_the_desorption_rate_per_s": {"about": "Only an estimate, which takes the binding energy for the barrier. Its prefactor of 1e16 per second is assumed, and could be off by two or three powers of ten. Each 0.1 eV of error in the energy is about another, and r²SCAN+rVV10 mostly binds too strongly, so the true rate is probably higher, and may lie outside the range. A reaction may come first.", "150 °C": {"r²SCAN+rVV10": -6, "range_over_the_functionals": [-6, 5]}, "300 °C": {"r²SCAN+rVV10": 0, "range_over_the_functionals": [0, 8]}}, "in_r²SCAN+rVV10": {"geometry": {"about": "A bond here is a distance within 0.4 Å of the sum of two covalent radii, or 0.3 Å with H.", "binding": "Its Si is bonded to 1 N of the surface; 2 of its H are each bonded to 1 Ti of the surface; its N is bonded to 1 Ti of the surface.", "bonds_to_the_surface": {"adsorbate Si (which had bonds to 3 H and 1 N) to surface N (which had bonds to 5 Ti)": {"ang": [1.75], "bond_index_ICOBI": [0.76]}, "adsorbate H (which had bonds to 1 Si) to surface Ti (which had 5 N among its neighbours)": {"ang": [1.99, 1.99], "bond_index_ICOBI": [0.2, 0.2]}, "adsorbate N (which had bonds to 2 C and 1 Si) to surface Ti (which had 5 N among its neighbours)": {"ang": [2.45], "bond_index_ICOBI": [0.23]}}, "height_of_its_lowest_Si_over_the_outermost_N_and_Ti_ang": 1.81, "its_most_changed_bonds_free_and_adsorbed_ang": {"Si–H": [[1.483, 1.626], [1.496, 1.625], [1.483, 1.523]], "Si–N": [[1.717, 1.803]], "C–N": [[1.45, 1.469], [1.45, 1.469]]}, "angles_free_and_adsorbed_deg": {"at its bonded N": [[112.9, 120.3, 120.3], [108.0, 120.5, 120.5]]}, "largest_move_in_the_slab_but_for_H_ang": {"Ti": 0.14}, "shortest_distance_to_its_periodic_images_ang": 5.9}, "parts_of_the_energy_eV": {"straining_the_slab": 0.4, "straining_the_adsorbate": 2.44, "between_its_periodic_images_without_the_slab": 0.0, "joining_the_two_in_those_shapes": -4.67}, "rVV10's_term_within_the_whole_eV": -0.52, "bader_charges_e": {"net_on_the_adsorbate's_atoms": 0.1, "at_its_closest_bonds_before_and_after": {"adsorbate Si (which had bonds to 3 H and 1 N)": [2.9, 2.96], "surface N (which had bonds to 5 Ti)": [-1.78, -2.08], "adsorbate H (which had bonds to 1 Si)": [-0.7, -0.7], "adsorbate N (which had bonds to 2 C and 1 Si)": [-1.54, -1.48]}}, "dipole_of_the_free_adsorbate_debye": 1.03, "work_function_clean_and_covered_eV": [2.78, 2.74], "d_band_centre_of_the_clean_site_from_the_fermi_level_eV": {"Ti": 0.83}, "other_relaxed_structures": [{"binding": "Its N is bonded to 1 Ti of the surface; 1 of its H is bonded to 1 Ti of the surface.", "closest_bonds": ["adsorbate N (which had bonds to 2 C and 1 Si) to surface Ti (which had 5 N among its neighbours), 2.41 Å", "adsorbate H (which had bonds to 1 Si) to surface Ti (which had 5 N among its neighbours), 2.17 Å"], "energy_from_the_same_zero_eV": -1.19}], "structure": {"about": "In Å, from the slab's nearest atom, with z along the outward normal.", "cell_ang": [[10.77, 0.0, 0.0], [0.0, 10.77, 0.0], [0.0, 0.0, 27.0]], "adsorbate": ["Si -0.05 -0.01 1.75", "H 1.31 0.26 2.37", "H -0.36 1.58 1.82", "H 0.26 -1.60 1.82", "C -2.51 0.71 2.98", "N -1.73 -0.34 2.33", "C -2.05 -1.62 2.98", "H -2.31 0.74 4.06", "H -3.58 0.51 2.84", "H -2.29 1.68 2.54", "H -1.86 -1.57 4.06", "H -3.12 -1.83 2.84", "H -1.48 -2.43 2.54"], "nearest_atoms_of_the_slab": ["N 0.00 0.00 0.00", "Ti -0.44 2.16 -0.08", "Ti 0.40 -2.17 -0.08", "Ti -2.21 -0.43 -0.08", "N -1.69 -2.50 -0.02", "N -2.52 1.66 -0.03", "Ti 2.17 0.43 -0.13", "N 1.66 2.49 0.00", "N 2.48 -1.66 0.00", "N -4.17 -0.84 0.03", "N -0.85 4.15 0.02", "N 0.82 -4.16 0.02", "Ti -4.60 1.25 -0.15", "Ti -3.74 -2.92 -0.15", "Ti -2.93 3.73 -0.15", "Ti -1.26 -4.59 -0.15", "N 4.14 0.83 0.02", "Ti -0.02 0.00 -2.13"]}}, "as_the_other_functionals_relaxed_it": {"rev-vdW-DF2": {"lattice_longer_by_percent": 0.1, "bond_from_its_Si_to_N_ang": 1.76}, "vdW-DF2": {"lattice_longer_by_percent": 2.5, "bond_from_its_Si_to_N_ang": 1.78}}, "orbital_levels_from_the_vacuum_eV": {"about": "An empty level within 1.2 eV of the vacuum is left out.", "r²SCAN+rVV10": {"free_adsorbate": {"highest_filled": -5.36}}}, "runs_below": "They are those on the slab with its adsorbate, and any that ran out of memory. The references' had like inputs, and are left out with their warnings. The first steps were stopped after six on purpose, which the DFT code can call a failure.", "run_times": ["relaxations with a learned potential, and not DFT (117 atoms): 25 s on one shared H100.", "search for poses with the learned potential PET-MAD-S 1.6.0 and D3 (117 atoms): 1,077 s on 16 vCPUs (AMD EPYC).", "r²SCAN+rVV10 first steps from several poses in the DFT code, 3 runs (117 atoms): 594 to 1,415 s each on 8 vCPUs (AMD EPYC).", "r²SCAN+rVV10 relaxation (117 atoms): 201 s on 8 vCPUs (AMD EPYC).", "r²SCAN+rVV10 single point, 2 runs (117 atoms): 272 to 548 s each on 16 vCPUs (AMD EPYC).", "run in the DFT code that needed more memory: 362 s on 8 vCPUs (AMD EPYC).", "rev-vdW-DF2 relaxation (117 atoms): 175 s on 8 vCPUs (AMD EPYC).", "rev-vdW-DF2 single point (117 atoms): 88 s on 16 vCPUs (AMD EPYC).", "vdW-DF2 relaxation (117 atoms): 307 s on 8 vCPUs (AMD EPYC).", "vdW-DF2 single point (117 atoms): 114 s on 16 vCPUs (AMD EPYC)."]}